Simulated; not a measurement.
{"fragment": "BO", "formula": "BO", "face": "CoAl(110)", "about": "Part of a survey of atoms and small clusters of C, B, Si and P, some with N or O, which a precursor or co-reactant might leave in the thermal atomic layer deposition of CoAl on itself. The slab was cut from the crystal at rev-vdW-DF2's lattice (a = 2.839 Å), and is 6.2 Å thick, with its lowest 50% of atoms held and Al and Co outermost. It's the face that NiAl and RhAl have lowest in rev-vdW-DF2, and its surface energy is 5% above that of CoAl's own lowest, (210), at the middle of the film's range of chemical potentials. In rev-vdW-DF2's tests of this slab with Cl, CO and an adatom, a finer k-mesh than the energies' moved an energy of adsorption by up to 0.02 eV (0.8%), a wider cell (where the site was the same) by 0.006 eV (0.3%), and more held layers by 0.04 eV (1.9%), where the percentages are of those energies' mean size. The clean slab has no moment in rev-vdW-DF2, but r²SCAN+rVV10 has a magnetic state that is 41 meV an atom lower, which isn't used.", "method": "Plane-wave PAW DFT. rev-vdW-DF2 made the structures and vibrations, from starts that learned potentials proposed, and r²SCAN+rVV10, optB88-vdW and RPBE are single points on those structures. optB88-vdW is close kin to rev-vdW-DF2, so their agreement shows little, and RPBE has no dispersion, so it binds large fragments too weakly. A star marks what is adsorbed. Each fragment is alone in its cell on a clean face, where a film that grows is crowded and rough. Energies are electronic, with no zero-point energy unless they say so. The slab is Al32Co32, with its lowest 32 atoms held, in a cell of 0.91 nm² by 22.5 Å, with a dipole correction. Its k-mesh is 2×2 shifted for structures and 3×3 shifted for energies, which are extrapolated from a Gaussian smearing of 0.2 eV. Each energy had a search for lower electronic states. rev-vdW-DF2's also tested for a magnet, and the other methods have spin only where it found one. Free molecules and solids were relaxed in rev-vdW-DF2 too, in cells and meshes of their own, and each method has one cutoff for them and the slab. Atoms count as bonded within 1.22 times the sum of their covalent radii plus 0.1 Å, and hollows of different stacking aren't told apart. Wavenumbers are with the slab held still, so by the reduced mass the stretch of a bond to one of its atoms is too low, by up to about half where that atom is much the lighter.", "search": "The learned potential PET-MAD relaxed 40 starts, which were made by docking it at random sites. It then tried 16 changes to the lowest. Another learned potential relaxed 48 more starts. DFT relaxed 2 of the proposed structures.", "known_errors": ["Against 9 binding energies of H, O and small molecules on Ru, Rh and Ir, derived from measurements, the mean absolute error was 0.33 eV (29% of the mean size) in rev-vdW-DF2, 0.49 (43%) in r²SCAN+rVV10, 0.33 (29%) in optB88-vdW and 0.29 (25%) in RPBE. In rev-vdW-DF2, all of them were too strong. RPBE's error is mostly that of NH₃ and two alkanes, which it binds too weakly or not at all. In rev-vdW-DF2, 7 differences between them of over 0.2 eV (0.61 on average) were 25% off, and 100% had the right sign. So rev-vdW-DF2 missed our pass mark (0.2 eV and 25%, with differences under 50% off and 85% right in sign). Trends between faces are barely tested. No measured case had a halogen, a precursor or a large ligand, or was on Mo or a compound.", "No measured case had B, Si, P, a bare cluster or a C–C scission, and the error in an energy of formation grows with each atom.", "A random 75 early fragments were searched again, about three times as hard and from another seed. In rev-vdW-DF2 that found a state over 0.1 eV lower (3% of a mean formation energy) in 6 of them, by at most 0.8 eV. The larger ones among them had had about 50 to 65 starts on PET-MAD, where later ones have 112."], "formation_energy_eV": {"reaction": "BH3(g) + H2O(g) → BO* + 2.5 H2(g)", "rev-vdW-DF2": -2.43, "r²SCAN+rVV10": -2.53, "optB88-vdW": -2.4, "RPBE": -1.94, "range": "0.59 eV, 25% of their mean size (0.13 eV without RPBE)", "signs": "agree"}, "in_rev-vdW-DF2": {"bonded": "B to 2 Al and 2 Co", "bonds_to_the_slab_Å": {"B1–Co(s)": [1.89, 2.15], "B1–Al(s)": [2.5, 2.51]}, "own_bonds_Å": {"B1–O2": 1.27}, "bader_charge_e": -0.67, "bader_charges_e": {"B1": 0.72, "O2": -1.39}, "work_function_eV": {"clean": 5.0, "with_it": 5.4}, "d_band_centre_of_the_bonded_atoms_when_clean_eV": -0.72, "largest_move_of_a_slab_atom_Å": 0.09, "wavenumbers_cm-1": "84 144 312 342 463 1560", "poses_and_their_eV_above_it_on_the_structures_mesh": [["B to 2 Al and 2 Co", 0.0], ["B to 2 Al and 2 Co; O to 1 Al", 0.07]], "structure_Å": "B1 0.00 0.00 1.34; O2 0.59 0.85 2.08; Al(s) -1.61 1.33 -0.05; Al(s) 1.79 -1.07 -0.05; Co(s) -0.67 -0.95 -0.14; Co(s) 0.92 1.30 -0.11"}, "run_times": ["a search for a fragment's poses with the learned potential PET-MAD (66 atoms): 211 s on 16 vCPUs (Intel Xeon).", "relaxations with a learned potential, and not DFT (66 atoms): 12 s on one shared H100.", "rev-vdW-DF2 relaxation of a slab, 3 runs (64 to 66 atoms): 17 to 52 s each on 16 vCPUs (AMD EPYC, Intel Xeon).", "rev-vdW-DF2 single point on a slab, with a search for lower electronic states, 4 runs (64 to 66 atoms): 11 to 516 s each on 16 vCPUs (AMD EPYC, Intel Xeon).", "r²SCAN+rVV10 single point on a slab, with a search for lower electronic states, 2 runs (64 to 66 atoms): 62 to 91 s each on 16 vCPUs (AMD EPYC).", "optB88-vdW single point on a slab, with a search for lower electronic states, 2 runs (64 to 66 atoms): 23 to 39 s each on 16 vCPUs (AMD EPYC).", "RPBE single point on a slab, with a search for lower electronic states, 2 runs (64 to 66 atoms): 15 to 58 s each on 16 vCPUs (AMD EPYC, Intel Xeon).", "rev-vdW-DF2 force constants of an adsorbate by finite differences in the DFT code (66 atoms): 301 s on 16 vCPUs (Intel Xeon)."]}